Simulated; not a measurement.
{"formula": "ScAl3C3", "space_group": "P6_3/mmc", "property": "band gap", "method": {"name": "HSE06, without phonons or spin–orbit coupling, but for the values that name the coupling", "program": "dft"}, "values": {"band_gap_eV": 0.74, "gap_type": "indirect", "valence_top_at": "Γ", "conduction_bottom_at": "M", "least_direct_gap_eV": 2.31, "least_direct_gap_at": "M", "band_gap_with_spin_orbit_eV": 0.74}, "structure": {"cell": {"a": 3.346, "c": 16.722}, "sites": [["Sc", "2a", 0, 0, 0], ["Al", "2c", "1/3", "2/3", 0.25], ["Al", "4f", "1/3", "2/3", 0.6295], ["C", "2d", "1/3", "2/3", 0.75], ["C", "4f", "1/3", "2/3", 0.0869]], "relaxed_in": "r²SCAN", "starting_structure": "a measured one from the Crystallography Open Database"}, "ground_state": {"method": "r²SCAN", "program": "dft", "energy_above_hull_meV_per_atom": 0, "band_gap_eV": 0.29, "magnetic_order": "none"}, "notes_on_the_results": {"notes": ["Spin–orbit coupling doesn't change the gap in r²SCAN on this structure, and so is taken not to change HSE06's."], "on_the_method": {"known_error": "In our tests on 27 semiconductors to which it gave under 1 eV, HSE06 missed the measured gap by 0.2 eV on average."}}, "run_times": {"this_property": ["HSE06 single point (14 atoms, 128 k-points): 10 s on 16 vCPUs (AMD EPYC).", "r²SCAN+SOC single point with band energies (14 atoms, 128 k-points, with a search for the band edges): 32 s on 16 vCPUs (AMD EPYC).", "Together these used 11 vCPU-minutes.", "Of these, the runs added for a study of the band edges with spin–orbit coupling used 8.5 vCPU-minutes."]}}